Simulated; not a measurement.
{"formula": "CuRh2S4", "space_group": "Fd-3m", "property": "phonon-limited electrical resistivity", "method": {"name": "Harmonic phonons and their coupling to the electrons by linear response in r²SCAN, without spin–orbit coupling, and then the Boltzmann equation, whose result our own script scales to the converged plasma energy", "program": "dft", "known_error": "In our tests it gave 0.35 to 1.6 times the measured resistivities of 37 compounds, and typically 0.85 times."}, "notes": ["The mesh of phonons stands for a supercell 14 Å wide. The electrons' smearing of 0.4 eV, with which the phonons were calculated, can hide a weak charge-density wave. For the sums over the Fermi surface, the phonons and their coupling were interpolated onto a much denser mesh.", "In our tests on 20 superconductors, λ in r²SCAN was typically 1.5 times the value inferred from experiment."], "caution": "Some of these results are doubtful; see the notes after them.", "values": {"resistivity_300K_microohm_cm": 210, "resistivity_rise_300K_percent_per_K": 0.37, "resistivity_77K_microohm_cm": 31, "resistivity_of_8nm_wire_along_best_of_three_axes_300K_microohm_cm": 230, "current_weighted_mean_free_path_300K_nm": 1.4, "drude_lifetime_300K_fs": 6.6, "electronic_thermal_conductivity_by_wiedemann_franz_300K_W_per_m_K": 3.5, "plasma_energy_eV": 1.9, "root_mean_square_fermi_speed_1e6_m_per_s": 0.18, "states_of_both_spins_at_fermi_level_per_eV_per_atom": 0.73, "electron_phonon_coupling_lambda": 0.63, "transport_electron_phonon_coupling": 0.65, "phonon_energy_below_which_half_of_the_transport_coupling_lies_meV": 16, "phonon_energy_below_which_half_of_the_resistivity_at_77K_lies_meV": 12}, "measured": ["Measured: resistivity 1585 μΩ cm (spinel, 298 K).", "Measured: resistivity 5000 μΩ cm (spinel, 300 K)."], "structure": {"origin_choice": 2, "cell": {"a": 9.804}, "sites": [["Cu", "8a", 0.125, 0.125, 0.125], ["Rh", "16d", 0.5, 0.5, 0.5], ["S", "32e", 0.2588, 0.2588, 0.2588]], "relaxed_in": "r²SCAN", "starting_structure": "a measured one from the Crystallography Open Database"}, "ground_state": {"method": "r²SCAN", "program": "dft", "energy_above_hull_meV_per_atom": 0, "magnetic_order": "none"}, "notes_on_the_results": {"notes": ["In μΩ cm, the resistivity is 1207 times the transport coupling, λ_tr, over the square of the plasma energy in eV, times 0.94 for how fully 300 K excites the phonons, and times 1.01 for the rest: the current favours the states that scatter least, and the bands change within kT of the Fermi level. The rise with temperature and the value at 77 K are by Ziman's formula, which at 77 K lay 10 to 80% above the full Boltzmann equation in our tests.", "The mean free path is so short that a real crystal's resistivity would begin to saturate, below the value given. The wire is a square one along an edge of the cubic cell, whose walls scatter every electron diffusely. Wires in other directions may differ: in our two tests on cubic metals, they gave up to 7% more in NiAl, and about twice as much in ReO₃.", "The mean free path isn't scaled to the converged plasma energy, and its convergence with the mesh for the Fermi surface wasn't checked. With an eighth of the points on the mesh for the Fermi surface, the resistivity comes out 8% higher, and the wire's differs by 8%. The density of states on the mesh for the Fermi surface is 3% below the converged one, so λ is probably about as much too low. The figure that is given for the states at the Fermi level is the converged one, and not the mesh's. The phonons' own mesh wasn't refined.", "The Fermi level lies on a narrow peak, where the density of states is 33% above its mean over about 0.2 eV either way. The smeared phonons don't feel that peak, and scattering would wash it out, so λ may be too high."]}, "run_times": {"this_property": ["r²SCAN single point, 2 runs (14 atoms): 5 s (7×7×7 k-mesh) and 6 s (4×4×4 k-mesh) on 4 vCPUs (AMD EPYC).", "r²SCAN relaxation (14 atoms, 6×6×6 k-mesh, 2 steps): 9 s on 4 vCPUs (Intel Xeon 6975P-C).", "r²SCAN DFPT electron–phonon coupling with its ground state, Boltzmann resistivity and Eliashberg equations (14 atoms, 4×4×4 k-mesh, 2×2×2 q-mesh, 12×12×12 fine k- and q-mesh): 37 min on 16 vCPUs (AMD EPYC).", "Together these used 9.8 vCPU-hours."]}}